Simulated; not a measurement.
{"formula": "Ba2NiAu", "space_group": "Amm2", "property": "Bader charges", "method": {"name": "r²SCAN, with Bader's analysis of the density", "program": "our DFT code", "known_error": "In our tests on over 100 crystals, our DFT code's and VASP's mean charges of an element differed by 0.01 e in the median, and by about 0.3 e at most, in perchlorates, where our DFT code's match a calculation with all the electrons."}, "notes": ["A Bader charge is not an oxidation state: in a salt it's usually smaller, and in an alloy it also counts how the atoms share the space.", "Our own script averages the atoms' charges, and gives any maximum of the density on a bond between two like atoms of a non-metal or metalloid to those atoms.", "Electrons between the atoms, as in an electride, count as an atom's unless the density has a maximum there.", "The values leave out spin–orbit coupling."], "values": {"mean_charges_e": {"Ba": 1.1, "Ni": -0.87, "Au": -1.34}, "mean_basin_volumes_Å3": {"Ba": 31.5, "Ni": 28.4, "Au": 35.1}}, "structure": {"cell": {"a": 4.614, "b": 4.573, "c": 11.992}, "sites": [["Ba", "2a", 0, 0, 0], ["Ba", "2b", 0.5, 0, 0.2779], ["Ni", "2a", 0, 0, 0.685], ["Au", "2b", 0.5, 0, 0.5786]], "relaxed_in": "r²SCAN", "starting_structure": "a calculated one from the Alexandria database"}, "ground_state": {"method": "r²SCAN", "program": "our DFT code", "energy_above_hull_meV_per_atom": 113, "magnetic_order": "none"}, "run_times": {"this_property": ["Our DFT code, r²SCAN single point with Bader charges (4 atoms, 1,600 k-points): 41 s on 4 vCPUs (AMD EPYC)."]}}